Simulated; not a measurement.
{"formula": "BaAgAuIn", "space_group": "R3m", "property": "optical response and colour of a metal", "method": {"name": "r²SCAN", "program": "dft", "known_error": "In our tests on 21 metals, its reflectance near 633 nm missed the measured one by 4 percentage points in the median, but by 19 to 28 in copper, TiN and AuAl₂, and in an earlier test by 38 in VN."}, "notes": ["The spectrum is that of independent particles, without local fields or spin–orbit coupling. The free electrons' damping isn't calculated, but taken as 0.1 eV. The transitions between bands are smeared by 0.1 eV, and their lifetimes, which would smooth peaks and dips, are left out.", "A reflectance is a flat surface's at normal incidence, and the colour is that of its mirror reflection in daylight. They and ε are means over polarisations. The film is free-standing and has that mean ε, and the sunlight is AM1.5G. The sphere is far smaller than the wavelength, and a value for a range is a mean over photon energy. The dip is the lowest clear local minimum from 390 to 750 nm, and its place is only rough.", "r²SCAN puts the filled d bands of Ag and Au too high, so any transitions from them begin too low, in a true metal by some tenths of an eV.", "The lowest plasmon is taken as the first energy at which ε₁ rises through zero with an ε₂ under 2, or under 5 if that zero is sharp. The strongest peak of energy loss can lie far higher."], "values": {"unscreened_plasma_energy_of_free_electrons_eV": 4.92, "least_unscreened_plasma_energy_over_polarisations_eV": 2.12, "polarisation_of_plasmon_and_onset": "across c", "lowest_plasmon_eV": 7.79, "interband_onset_eV": null, "reflectance_percent": {"450 nm": 36, "550 nm": 56, "633 nm": 63, "650 nm": 64}, "permittivity_at_633_nm": {"ε1": -7.1, "ε2": 7.7}, "dip_in_reflectance": {"wavelength_nm": 420, "reflectance_percent": 26}, "interband_ε2": {"0.5 eV": 60, "0.75 eV": 35, "1 eV": 20, "1.25 eV": 19, "1.5 eV": 13, "2 eV": 7.2, "3 eV": 4.9, "5 eV": 4.6}, "plasmonic_quality_−ε1/ε2_at_633_nm": 0.92, "colour_CIELAB": {"L*": 80, "a*": -4, "b*": 20, "C*": 20}, "sunlight_absorbed_by_an_opaque_piece_percent": 38, "daylight_through_a_10_nm_film_percent": 50, "width_of_hyperbolic_range_eV": 0.0, "absorption_of_a_small_sphere_in_water_um2_per_um3": {"400 to 700 nm": 33, "700 to 1350 nm": 5.3}, "mean_interband_ε2_from_800_to_2500_nm": 26}, "structure": {"cell": {"a": 4.808, "c": 16.988}, "sites": [["Ba", "3a", 0, 0, 0], ["Ag", "3a", 0, 0, 0.1981], ["Au", "3a", 0, 0, 0.7992], ["In", "3a", 0, 0, 0.4976]], "relaxed_in": "r²SCAN", "starting_structure": "a calculated one from the Alexandria database"}, "ground_state": {"method": "r²SCAN", "program": "dft", "energy_above_hull_meV_per_atom": 64, "magnetic_order": "none"}, "notes_on_the_results": {"notes": ["The free electrons' plasma energy is 4.92 eV (5.8 across c and 2.1 along c). The plasmon is given for light polarised across c, where the crystal conducts best. That polarisation's ε₁ first rises through zero at 2.92 eV, but with an ε₂ of 4.2 that is too damped to count as a plasmon. With such a loss a zero counts only if its width is under a fifth of its energy, and this one's width is 0.63 eV. The lowest zero that is sharp, or has little loss, is the plasmon at 7.79 eV. By axis, the lowest plasmons are: 7.79 eV (a zero at 2.92 eV is too damped) across c and none under 8 eV (a zero at 0.49 eV is too damped) along c.", "Up to 8 eV, the mean ε₂ of the transitions between bands has local peaks of 64 at 0.4 eV, 8.1 at 3.3 eV and 4.8 at 5.2 eV. For light polarised across c, the ε₂ of the transitions between bands is already over 1 at 0.3 eV, the lowest energy that is looked at, so no onset is given. A clear window, in which it stays under 1 just above the plasmon, is looked for only where the plasmon lies under 5 eV.", "At 633 nm, by axis, ε is −10 + 6.9i across c and −0.51 + 9.4i along c. Depending on the polarisation, it reflects 74% across c and 42% along c, a contrast of 31 points by the unrounded values.", "Between 0.5 and 5 eV, a small sphere of it in water absorbs with its most prominent peak at 2.65 eV, where its cross-section for each volume is 61 μm² per μm³ and ε is −3.3 + 3.6i for the polarisation that absorbs most. By 5 eV that cross-section has risen further, to 76. The sphere's plasmon needs ε₁ near −3.5 and a small ε₂.", "From 4.17 eV to 5.72 eV, ε₁ is negative for one polarisation and positive for another, and that is the widest of several such stretches. But to count as hyperbolic it has to be larger in size than ε₂ in both, and no such range is 0.05 eV wide. Within that stretch it comes nearest at 5.20 eV, where ε is −1.5 + 4.5i across c and 1.7 + 5.4i along c."]}, "run_times": {"this_property": ["r²SCAN single point with independent-particle optics (4 atoms, 675 k-points, 68 bands, k·p interpolation between the k-points): 44 s on 4 vCPUs (AMD EPYC)."]}}